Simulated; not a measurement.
{"formula": "Ti3Nb3Si2", "space_group": "R32", "property": "optical response and colour of a metal", "method": {"name": "r²SCAN", "program": "dft", "known_error": "In our tests on 21 metals, its reflectance near 633 nm missed the measured one by 4 percentage points in the median, but by 19 to 28 in copper, TiN and AuAl₂, and in an earlier test by 38 in VN."}, "notes": ["The spectrum is that of independent particles, without local fields or spin–orbit coupling. The free electrons' damping isn't calculated, but taken as 0.1 eV. The transitions between bands are smeared by 0.1 eV, and their lifetimes, which would smooth peaks and dips, are left out.", "A reflectance is a flat surface's at normal incidence, and the colour is that of its mirror reflection in daylight. They and ε are means over polarisations. The film is free-standing and has that mean ε, and the sunlight is AM1.5G. The sphere is far smaller than the wavelength, and a value for a range is a mean over photon energy.", "These are the figures of the magnetic order that is given, and can change much with that order. The plasma energy and colour can be far off if the moments are false.", "The lowest plasmon is taken as the first energy at which ε₁ rises through zero with an ε₂ under 2, or under 5 if that zero is sharp. The strongest peak of energy loss can lie far higher. Over 8 eV ε₁ often grazes zero, so the plasmon can be many eV wide, and another zero could have counted. Its energy hasn't been tested against measurement."], "caution": "The crystal's structure or ground state is in some doubt; see the notes after the results.", "values": {"unscreened_plasma_energy_of_free_electrons_eV": 3.46, "least_unscreened_plasma_energy_over_polarisations_eV": 3.38, "polarisation_of_plasmon_and_onset": "none, as they are those of the mean ε", "lowest_plasmon_eV": 18.71, "interband_onset_eV": null, "reflectance_percent": {"450 nm": 51, "550 nm": 58, "633 nm": 58, "650 nm": 58}, "permittivity_at_633_nm": {"ε1": -0.62, "ε2": 26}, "interband_ε2": {"0.5 eV": 118, "0.75 eV": 51, "1 eV": 38, "1.25 eV": 35, "1.5 eV": 29, "2 eV": 25, "3 eV": 19, "5 eV": 8.6}, "plasmonic_quality_−ε1/ε2_at_633_nm": 0.02, "colour_CIELAB": {"L*": 80, "a*": -1, "b*": 6, "C*": 6}, "sunlight_absorbed_by_an_opaque_piece_percent": 38, "daylight_through_a_10_nm_film_percent": 19, "width_of_hyperbolic_range_eV": 0.0, "absorption_of_a_small_sphere_in_water_um2_per_um3": {"400 to 700 nm": 13, "700 to 1350 nm": 4.6}, "mean_interband_ε2_from_800_to_2500_nm": 47}, "structure": {"cell": {"a": 7.131, "c": 8.748}, "sites": [["Ti", "9d", 0.7457, 0, 0], ["Nb", "9e", 0.2504, 0, 0.5], ["Si", "6c", 0, 0, 0.2531]], "relaxed_in": "r²SCAN", "starting_structure": "a guess, made by putting other elements into another crystal's structure, and relaxing or resizing it with learned potentials"}, "ground_state": {"method": "r²SCAN", "program": "dft", "energy_above_hull_meV_per_atom": 96, "magnetic_order": "ferromagnetic", "kind_of_order_is_decided_in_this_method": false}, "notes_on_the_results": {"notes": ["The free electrons' plasma energy is 3.46 eV (3.4 across c and 3.6 along c). The mean ε₁ first rises through zero at 2.63 eV, but with an ε₂ of 18 that is too damped to count as a plasmon. The lowest zero that is sharp, or has little loss, is the plasmon at 18.71 eV.", "The mean ε₂ of the transitions between bands is already over 1 at 0.3 eV, the lowest energy that is looked at, so no onset is given. A clear window, in which it stays under 1 just above the plasmon, is looked for only where the plasmon lies under 5 eV.", "At 633 nm, by axis, ε is −1.1 + 26i across c and 0.41 + 25i along c.", "The absorption of a small sphere of it in water has no strong, clear peak between 0.5 and 5 eV, but rises to 61 μm² per μm³ by 5 eV. The sphere's plasmon needs ε₁ near −3.5 and a small ε₂.", "From 1.80 eV to 2.04 eV, ε₁ is negative for one polarisation and positive for another, and that is the widest of several such stretches. But to count as hyperbolic it has to be larger in size than ε₂ in both, and no such range is 0.05 eV wide. Within that stretch it comes nearest at 1.92 eV, where ε is −0.78 + 26i across c and 0.44 + 25i along c.", "The remaining notes are on the crystal's structure and ground state.", "The magnetic order is undecided, since the lowest states are too close to rank with confidence. DFT often gives a metal weak moments that the real one lacks, so this one's may not be real."]}, "run_times": {"this_property": ["r²SCAN single point with independent-particle optics (8 atoms, 864 k-points, 113 bands, k·p interpolation between the k-points, spin-polarised): 86 s on 16 vCPUs (Intel Xeon)."]}}